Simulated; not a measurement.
{"formula": "SrNiAl4Si2", "space_group": "P4/mmm", "property": "orbital make-up of the electronic states", "method": {"name": "r²SCAN, with Löwdin's projections of the states", "program": "our DFT code", "known_error": "In our tests on 61 crystals, our DFT code and VASP agreed within 0.05 eV on a centre and 1 point on a share nine times in ten, but another choice of orbitals often changes a share by 10 to 60% of itself, and typically moves a centre by 0.1 eV, or by 0.3 for an early metal's d and 0.7 for a metal's p."}, "notes": ["Our DFT code projects the states on free atoms' orbitals, made orthogonal by Löwdin's method, and our own script averages over energy, so counts and shares are approximate.", "A shell's centre is the mean energy of the middle 80% of its filled states, over all its element's atoms, and its marks are the means around their 10% and 90% points. Its count includes its share of the bonds, so a formally empty shell has one too.", "Energies are from the Fermi level, and states are counted down to −12 eV, or −17 for Al 3p and Si 3p. A shell may have gaps between its marks, so its centre is a mean and needn't be a level. Weight in a distant band can pull a mark far out, and the centre too.", "Densities of states are of both spins, and are converged to about 5%, except beside narrow peaks and in dips. Those at the Fermi level are averaged over about 0.1 eV, so beside a steep edge they take in its tail.", "The rest of the states lies in shells that aren't named, such as most elements' outer s, or in no orbital, as between the atoms. Most metals' empty p shells aren't projected on, so their neighbours' counts and shares take in part of that weight.", "The empty d shell of Sr is projected on for the shares, and not for the counts.", "The d shell of Sr is wide enough to take in part of the neighbours' states, so its weight at the Fermi level can be too high."], "structure": {"cell": {"a": 4.17, "c": 8.121}, "sites": [["Sr", "1a", 0, 0, 0], ["Ni", "1b", 0, 0, 0.5], ["Al", "4i", 0, 0.5, 0.3387], ["Si", "2h", 0.5, 0.5, 0.1474]], "relaxed_in": "r²SCAN", "starting_structure": "a calculated one, made by putting other elements into a structure from the Materials Project or the Crystallography Open Database and relaxing it with the learned potential PET-OMat"}, "values": {"filled_shells": {"Ni 3d": {"electrons_per_atom": 8.9, "centre_eV": -2.87, "lower_mark_eV": -4.0, "upper_mark_eV": -2.0}, "Al 3p": {"electrons_per_atom": 2.2, "centre_eV": -4.25, "lower_mark_eV": -9.1, "upper_mark_eV": -1.1}, "Si 3p": {"electrons_per_atom": 3.3, "centre_eV": -3.85, "lower_mark_eV": -7.4, "upper_mark_eV": -1.3}}, "states_at_the_fermi_level_per_eV_per_atom": 0.21, "mean_states_per_eV_per_atom_in_ranges_from_the_fermi_level": {"−1.5 to 0 eV": 0.24, "−0.3 to 0 eV": 0.18, "0 to 0.3 eV": 0.23, "0 to 1.5 eV": 0.39}, "shares_at_the_fermi_level_percent": {"Al 3p": 30, "Si 3p": 23, "Sr 4d": 10, "Ni 3d": 9, "the rest": 28}, "states_at_the_fermi_level_per_eV_per_atom_of_its_element": {"Sr 4d": 0.17, "Ni 3d": 0.15, "Al 3p": 0.13, "Si 3p": 0.19}}, "ground_state": {"method": "r²SCAN", "program": "our DFT code", "energy_above_hull_meV_per_atom": 6, "magnetic_order": "none"}, "notes_on_the_results": {"notes": ["Within 1.5 eV of the Fermi level the density of states, per eV and atom and averaged over about 0.1 eV, is highest (0.51) at +1.35 eV. Within 1.5 eV of the Fermi level it is lowest (0.17) at −0.25 eV."]}, "run_times": {"this_property": ["Our DFT code, r²SCAN single point with density of states, 2 runs (8 atoms, 405 k-points, 2,048-point k-mesh for the density of states): 9 to 10 s each on 16 vCPUs (AMD EPYC).", "Of these, the runs added for the analysis of the shells (methods run: r²SCAN) used 2.7 vCPU-minutes.", "Of these, the runs added for the analysis of the Fermi level (methods run: r²SCAN) used 2.4 vCPU-minutes.", "A calculation may also rest on runs that weren't added for it."]}}